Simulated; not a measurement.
{"property": "capture of carriers at a defect's level", "host": "α-Al₂O₃", "formula": "Al2O3", "space_group": "R-3c", "defect": "Ta on a site of Al", "symbol": "Ta_Al", "level": "(-1/-2)", "series": ["Capture at the levels of Ta_Al in α-Al₂O₃", "Capture at the (-1/-2) level of Ta_Al in α-Al₂O₃, alone and with a neighbouring defect", "Capture at the (-1/-2) level of defects on a site of Al in α-Al₂O₃", "Capture at the (-1/-2) level of Ta on a cation's site, in several hosts"], "method": "Every value is calculated by DFT, and not measured, in our plane-wave PAW DFT code. Each is under its method's name: the screened hybrid HSE06; DD-r²SCAN, which is r²SCAN with a share of 1/ε∞ = 0.322 of unscreened exact exchange; the middle-range hybrid HISS; or plain r²SCAN, whose gap is too narrow. The cell has 190 sites, on r²SCAN's lattice, with one mean-value k-point and smooth cutoffs centred on 510 eV (HSE06 and HISS) and 540 eV (DD-r²SCAN and r²SCAN). Each charge's start came from a search of many sites, shapes and spins in r²SCAN and HSE06. HSE06 relaxed those starts. To find two states that a downhill path joins, one charge's structure is then given the other charge and relaxed. Each method relaxed both states at those spins, and followed each along the line through the minima, with closed shells kept unpolarised. Lower electronic states were searched for at both minima's structures, and not at the other points. The points take a looser SCF tolerance than the default, which moved a test's energy by under 0.2 meV. Where the carrier leaves its orbital on the defect, the difference of the two curves is extended as a straight line. Levels have Kumagai and Oba's correction (Phys. Rev. B 89, 195205), and count from that method's own band edges. The ions beyond the cell are added, as a second vibration that a point charge displaces, to the relaxation energies, Huang–Rhys factors, light, barriers and cross-sections. Cross-sections follow Alkauskas, Yan and Van de Walle (Phys. Rev. B 90, 075202), on each method's anharmonic curves. All take HSE06's electron–phonon coupling with the bands within 26 meV of the edge, uncorrected for the cell's charge, and a point charge's Sommerfeld factor at HSE06's harmonic mean mass. That analysis is by our own code. There is no spin–orbit coupling, dispersion term, vibrational entropy or narrowing of the gap by vibrations.", "lab_check": {"result": "This kind missed most of the marks that were set before it was compared with measurements. Only its levels passed. The figures are HSE06's, mostly for Si, Ge and GaN, and no gate oxide or silicon nitride was checked.", "levels": "Passed in HSE06 and DD-r²SCAN, and missed in the other two. 55 of 57 were found, and missed by 0.13 eV on average (10% of the gap), and by up to 0.67. DD-r²SCAN's missed by 0.13, HISS's by 0.18 and r²SCAN's by 0.28. Differences within a host missed by 0.14 eV, which is 90% of their mean size, though those over 0.2 eV had the right sign in 93% of pairs. The only three in oxides (Ga₂O₃ and ZnO) were all about 0.4 eV too shallow (34 to 71% of their depth). HSE06's gaps of GaN and AlN are 8% too narrow, and the other hybrids' 5 to 16% too wide. Oxides' gaps may be further off.", "relaxation_energies": "Missed. 20 were too large by 0.17 eV on average (53% of the measured mean), as an offset and not a factor, and the other hybrids' were larger still. In GaN about 0.07 eV of that comes from how the measured ones are defined. Changes within a host were good to 28%, and those over 0.1 eV had the right sign in 96% of pairs. Ten phonon energies were 37% too low, largely as they leave out the ions beyond the cell.", "light": "Missed. All 16 energies were too low, by 0.45 eV on average (17%; DD-r²SCAN's missed by 12% and HISS's by 11%) and by up to 1.3 in ZnO, though changes over 0.2 eV within a host all had the right sign. Ten widths in GaN were within 11% on average, but their order was unreliable.", "cross_sections": "Missed badly. 30 of 44 got a value. The 16 that release under three times their relaxation energy were off by a median factor of 10, and by up to 10⁵. The other 14 were off by a median factor of about 6,000, and by up to 10¹⁰ or more, nearly all too low, as were all 7 at attractive centres.", "barriers": "Missed. The cross-sections' own had a value for only 11, which missed by 0.02 eV on average, or as much as their size. Of the 16 classical barriers on the curves, 8 were under 0.1 eV, and the rest were 0.12 to 2.3 eV. So a high barrier or a small cross-section here doesn't show that the real capture is slow."}, "known_error": "A random sample, of 69 levels of 25 defects, was repeated in HSE06 in a cell about twice as large, at one k-point. In gaps over 2 eV the levels moved by 0.3% of the gap on average, the relaxation energies by 1.5% of their mean and the barriers by 5% of theirs. In narrower gaps those were 1.3%, 7% and 27%, the last mostly in a few cases. Cross-sections typically moved under twofold, but at worst by over 10⁵ (in Ge). By the later, fuller set of those repeats, about one in nine distances between the minima, and one in seven Huang–Rhys factors, moved by 10% or more. Searching 26 crossings in all coordinates changed their barriers by about 20% of their mean, and lowered 5 by over 0.1 eV. In a small cell, VASP's HSE06 repeated 172 sums of the two relaxation energies to 0.3% of their mean in the wider gaps, and to 0.5% in the narrower. In one more it ended in another electronic state, and was 55% higher. A barrier that rests on an extended curve is rough. Searching 47 defects again, with three times the random moves, found a state that was over 0.1 eV lower at 5 of their 154 stable charges (3%), all in oxides.", "definitions": "Q is the mass-weighted distance along the straight line from the higher charge's minimum (x = 0) to the lower's (x = 1). A charge's relaxation energy is its energy at the other's structure above its own minimum. Its phonon energy is from the cell's curvature along Q about that minimum, and its Huang–Rhys factor counts the phonons in its relaxation. A barrier on the curves is the least classical energy at which the two states meet, with the carrier at its band's edge. Tunnelling or a crossing off the line can make a real activation energy far lower, and a repulsive centre's field adds to it. Marcus's is (released − λ)²/4λ, for the mean relaxation energy λ, where the two are within twofold. A capture is inverted if it releases more than the final charge's relaxation energy. Light's energies are vertical ones, between the level and that band's edge. They're given where they lie in the gap and both charges keep the carrier on the defect, and don't show that it glows. A width is at half height, for a Gaussian. It takes one vibration along the line for all those in the cell, and so is narrower than they would give wherever soft and stiff ones both take part. A cross-section is for direct capture by many phonons alone, into one final structure, and is the coefficient over √(3kT/m), with the density-of-states mass. It leaves out capture through excited or hydrogen-like states, other vibrations, Auger capture and light, so a real one can be far larger. The carrier is taken to be in its band, though many oxides trap holes by themselves. A host's atom between the sites, with an empty site beside it, has sometimes just swung aside by about 1 Å, with its bonds whole. A small v is a vacancy.", "notes_with_values_in_HSE06_unless_they_name_another_method": ["Some of these results are doubtful; see the notes after them."], "band_gap_eV": {"HSE06": 8.11, "DD-r²SCAN": 10.15, "HISS": 9.45, "r²SCAN": 7.15}, "level_above_valence_band_eV": {"HSE06": 7.79, "DD-r²SCAN": 9.08, "HISS": 8.65, "r²SCAN": 6.99}, "distance_between_the_minima_u½Å": {"HSE06": 6.45, "DD-r²SCAN": 6.48, "HISS": 6.48, "r²SCAN": 6.38}, "longest_move_of_an_atom_Å": {"HSE06": 1.1, "DD-r²SCAN": 1.1, "HISS": 1.11, "r²SCAN": 1.08}, "part_of_each_relaxation_energy_from_ions_beyond_the_cell_eV": 0.39, "states": [{"charge": -1, "net_spin_μB": 3, "structure_in_HSE06": "One Ta lies on a 6-fold site of Al, with 6 O at 2.11 to 2.16 Å and 1 Al at 2.69 Å.", "relaxation_energy_eV": {"HSE06": 2.43, "DD-r²SCAN": 2.48, "HISS": 2.51, "r²SCAN": 2.36}, "phonon_energy_meV": {"HSE06": 45, "DD-r²SCAN": 45, "HISS": 45, "r²SCAN": 44}, "Huang_Rhys_factor": {"HSE06": 49.0, "DD-r²SCAN": 50.0, "HISS": 50.0, "r²SCAN": 48.0}}, {"charge": -2, "net_spin_μB": 2, "structure_in_HSE06": "One Al lies between the sites, with 3 O at 1.80 Å. One Ta lies on a 6-fold site of Al, with 6 O at 2.11 to 2.20 Å and 1 Al at 2.54 Å. A 6-fold site of Al is empty, 1.14 Å from the Al and 3.67 Å from the Ta. Those two atoms are 2.54 Å apart.", "relaxation_is_a_rough_one_from_an_extended_curve_in": "HSE06, DD-r²SCAN, HISS and r²SCAN", "relaxation_energy_eV": {"HSE06": 2.79, "DD-r²SCAN": 2.62, "HISS": 2.67, "r²SCAN": 2.78}, "phonon_energy_meV": {"HSE06": 49, "DD-r²SCAN": 51, "HISS": 51, "r²SCAN": 49}, "Huang_Rhys_factor": {"HSE06": 52.0, "DD-r²SCAN": 48.0, "HISS": 49.0, "r²SCAN": 52.0}}], "electron_capture": {"reaction": "Ta_Al(-1) + e⁻ → Ta_Al(-2)", "centre": "repulsive", "energy_released_eV": {"HSE06": 0.33, "DD-r²SCAN": 1.07, "HISS": 0.8, "r²SCAN": 0.16}, "barrier_rests_on_an_extended_curve_in": "DD-r²SCAN", "Marcus's_barrier_eV": {"HSE06": 0.5, "DD-r²SCAN": 0.22, "HISS": 0.31, "r²SCAN": 0.57}, "absorbed_light_that_frees_the_carrier_eV": {"HSE06": 2.75, "DD-r²SCAN": 3.55, "HISS": 3.3, "r²SCAN": 2.52}, "direct_multiphonon_cross_section_at_300_K_cm²": {"HSE06": "under 1e-24", "DD-r²SCAN": "under 1e-24", "HISS": "under 1e-24", "r²SCAN": "under 1e-24"}, "in_HSE06": {"coupling_eV_per_u½Å": 0.084, "coupling_taken_at": "Ta_Al(-2)", "Sommerfeld_factor_at_300_K": 0.011}}, "hole_capture": {"reaction": "Ta_Al(-2) + h⁺ → Ta_Al(-1)", "centre": "attractive", "energy_released_eV": {"HSE06": 7.79, "DD-r²SCAN": 9.08, "HISS": 8.65, "r²SCAN": 6.99}, "barrier_on_the_curves_eV": {"HSE06": "over 2.5", "DD-r²SCAN": "over 2.5", "HISS": "over 2.5", "r²SCAN": "over 2.5"}, "Marcus's_barrier_eV": {"HSE06": "over 2.5", "DD-r²SCAN": "over 2.5", "HISS": "over 2.5", "r²SCAN": 1.91}, "emitted_light_eV": {"HSE06": 5.36, "DD-r²SCAN": 6.6, "HISS": 6.14, "r²SCAN": 4.63}, "its_width_at_0_K_eV": {"HSE06": 0.59, "DD-r²SCAN": 0.6, "HISS": 0.6, "r²SCAN": 0.59}, "doubts_on_the_cross_section": "In HSE06 the capture releases over three times its relaxation energy, where one vibration gives far too little, and other routes usually take over. An attractive centre often captures much faster through its hydrogen-like states.", "direct_multiphonon_cross_section_at_300_K_cm²": {"HSE06": "under 1e-24", "DD-r²SCAN": "under 1e-24", "HISS": "under 1e-24", "r²SCAN": "under 1e-24"}, "in_HSE06": {"coupling_eV_per_u½Å": 0.034, "coupling_taken_at": "Ta_Al(-2)", "Sommerfeld_factor_at_300_K": 31.0}}, "agreement_between_methods": {"the_level_lies": {"in the gap's upper half": "HSE06, DD-r²SCAN, HISS and r²SCAN"}, "the_lower_barrier_on_the_curves_is": {"the electron's": "HSE06, DD-r²SCAN, HISS and r²SCAN"}, "the_electron's_capture_is": {"not inverted": "HSE06, DD-r²SCAN, HISS and r²SCAN"}, "the_hole's_capture_is": {"inverted": "HSE06, DD-r²SCAN, HISS and r²SCAN"}, "range_of_λ_among_the_hybrids_as_percent_of_its_mean": 2}, "atoms_in_HSE06": {"orbital_that_takes_the_carrier": "By Löwdin's projections at x = 0.5 and one k-point, which can make like atoms differ, it has 44% on Ta1 (mostly d) and 20% on Al1 (mostly p), and 6% on the half of the atoms that is furthest from the defect.", "bonds_and_near_distances_that_change_most_Å_from_-1_to_-2": ["O10–Al1 1.990 → 2.983", "Al1–O11 1.990 → 2.983", "O12–Al1 1.990 → 2.983", "O8–Al3 1.978 → 2.080", "Al4–O9 1.979 → 2.080", "Al2–O7 1.979 → 2.080"], "columns": "atom | place at x = 0, in Å from the defect's middle | move to x = 1, in Å | moments at x = 0 and 1, in μB | Bader charges likewise", "nearest_atoms": ["Ta1 | 0.00 0.00 0.00 | 0.00 0.00 -0.14 | 2.06 1.38 | 1.55 0.97", "O1 | -1.91 0.14 -0.88 | -0.09 -0.01 0.08 | 0.09 0.07 | -1.69 -1.69", "O2 | 0.84 -1.73 -0.88 | 0.05 -0.08 0.08 | 0.09 0.07 | -1.69 -1.69", "O3 | 1.07 1.59 -0.88 | 0.04 0.08 0.08 | 0.09 0.07 | -1.69 -1.69", "O4 | -0.82 1.35 1.48 | 0.03 -0.01 -0.06 | 0.07 0.03 | -1.68 -1.67", "O5 | -0.76 -1.39 1.48 | 0.00 0.03 -0.06 | 0.07 0.03 | -1.68 -1.67", "O6 | 1.58 0.04 1.48 | -0.03 -0.02 -0.06 | 0.07 0.03 | -1.68 -1.67", "Al1 | 0.00 0.00 -3.78 | 0.00 0.00 1.10 | 0.02 0.03 | 2.58 2.34", "O7 | 3.85 -1.38 -2.98 | 0.02 -0.01 0.01 | 0.00 0.00 | -1.73 -1.72", "O8 | -3.12 -2.64 -2.98 | -0.02 -0.01 0.01 | 0.00 0.00 | -1.73 -1.72", "O9 | -0.73 4.02 -2.98 | 0.00 0.02 0.01 | 0.00 0.00 | -1.73 -1.72", "Al2 | 2.38 -1.39 -4.30 | -0.07 0.04 -0.04 | 0.00 0.00 | 2.59 2.59", "Al3 | -2.39 -1.36 -4.30 | 0.07 0.04 -0.04 | 0.00 0.00 | 2.59 2.59", "Al4 | 0.01 2.75 -4.30 | 0.01 -0.08 -0.04 | 0.00 0.00 | 2.59 2.59", "O10 | -1.46 0.00 -5.14 | -0.08 0.00 -0.10 | 0.00 0.00 | -1.73 -1.71", "O11 | 0.72 -1.26 -5.14 | 0.04 -0.07 -0.10 | 0.00 0.00 | -1.73 -1.71", "O12 | 0.73 1.26 -5.14 | 0.04 0.07 -0.10 | 0.00 0.00 | -1.73 -1.71", "Al5 | 0.00 0.00 -6.45 | 0.00 0.00 0.16 | 0.00 0.00 | 2.59 2.59"]}, "curves_in_HSE06": {"columns": "x | Q in u½Å | the cell's energy in eV above its own minimum, of Ta_Al(-1) | of Ta_Al(-2). Brackets mark a point that the curve leaves out, as one charge's electrons are changing their state there or before it, and a dash one that wasn't obtained.", "points": ["-0.41 | -2.67 | 2.629 | (3.687)", "-0.32 | -2.06 | 1.431 | (2.498)", "-0.22 | -1.44 | 0.632 | (1.707)", "-0.13 | -0.86 | 0.206 | (1.285)", "0.00 | 0.00 | 0.000 | (1.079)", "0.10 | 0.64 | 0.085 | (1.155)", "0.20 | 1.29 | 0.288 | (1.334)", "0.30 | 1.93 | 0.541 | (1.499)", "0.40 | 2.58 | 0.786 | (1.487)", "0.50 | 3.22 | 0.989 | 1.311", "0.60 | 3.87 | 1.146 | 1.030", "0.70 | 4.51 | 1.282 | 0.694", "0.80 | 5.16 | 1.439 | 0.362", "0.90 | 5.80 | 1.669 | 0.104", "1.00 | 6.45 | 2.031 | 0.000", "1.12 | 7.22 | 2.732 | 0.198", "1.20 | 7.77 | 3.466 | 0.632", "1.29 | 8.34 | 4.516 | 1.435", "1.38 | 8.89 | 5.884 | 2.643"]}, "host_crystal": {"primitive_cell_Å": ["-4.7596 0.0000 0.0000", "2.3798 -4.1219 0.0000", "-2.3798 1.3740 4.3321"], "supercell_matrix": [[-2, -3, -1], [0, 2, -1], [3, 0, -1]], "nearest_image_Å": 12.7, "means_over_directions_in_r²SCAN": {"optical_permittivity": 3.1, "static_permittivity": 10.1, "mean_longitudinal_optical_phonon_meV": 108}, "masses_of_one_band_and_valley_in_HSE06": {"electron": {"density_of_states": 0.38, "harmonic_mean": 0.38}, "hole": {"density_of_states": 2.1, "harmonic_mean": 0.9}}}, "notes_on_the_results": {"notes_with_values_in_HSE06_unless_they_name_another_method": ["In HSE06, DD-r²SCAN, HISS and r²SCAN an atom moves by over 0.6 Å, so one straight vibration describes the change only roughly."]}, "run_times": ["HSE06 relaxation and search for lower electronic states in our DFT code, 3 runs (190 atoms): 22 to 26 s each on one H100.", "HSE06 in our DFT code: both charges' relaxations, the points of both curves, and the searches for lower electronic states (190 atoms): 264 s on one H100.", "HSE06 relaxation of the perfect supercell, and band edges in the primitive cell, in our DFT code (190 atoms): 22 s on one H200.", "HSE06 electron–phonon couplings with the band edges in our DFT code (190 atoms): 76 s on one H100.", "DD-r²SCAN in our DFT code: both charges' relaxations, the points of both curves, and the searches for lower electronic states (190 atoms): 353 s on one H100.", "DD-r²SCAN relaxation of the perfect supercell, and band edges in the primitive cell, in our DFT code (190 atoms): 14 s on one H200.", "HISS in our DFT code: both charges' relaxations, the points of both curves, and the searches for lower electronic states (190 atoms): 371 s on one H100.", "HISS relaxation of the perfect supercell, and band edges in the primitive cell, in our DFT code (190 atoms): 28 s on one H200.", "r²SCAN in our DFT code: both charges' relaxations, the points of both curves, and the searches for lower electronic states (190 atoms): 1,211 s on 32 vCPUs (AMD EPYC 9755).", "r²SCAN relaxation of the perfect supercell, and band edges in the primitive cell, in our DFT code (190 atoms): 12 s on 32 vCPUs (AMD EPYC)."]}